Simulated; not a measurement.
{"material": "NiAl(110) on BaO-ended BaTiO₃(001) (cubic perovskite structure)", "family": "metal films on oxides and halides", "design": {"metal": "NiAl(110)", "substrate": "BaTiO3(001):BaO"}, "interface": "NiAl(110) on BaO-ended BaTiO₃(001) (cubic perovskite structure)", "metal_structure": "caesium chloride", "model": "A clean film on a clean face, at 0 K. It is strained to a common cell with at least six of its atoms to a layer, and never to a smaller one or a multiple of that, even where the two lattices match, so it usually meets the face at many different sites. The work of adhesion is the work to part them, or twice the metal's surface energy if that is less. The contact angle follows from it by the Young–Dupré equation.", "method": "r²SCAN+rVV10 with PAW at 450 eV, in the DFT code. The learned potential PET-MAD searched for the face's reconstruction and the film's placing, and DFT relaxed the lowest that it found, with the ceramic's lower half held and the film's outer layers rigid. There is no dipole correction. Each material's crystal and surface energy, and an insulator's band edges, were calculated once beforehand, and aren't among this design's timed runs.", "check_against_measurements": {"summary": "The work of adhesion was compared with published wetting, mostly read at second hand (Harding 1970, Ogino 1973, Li 1992, Gladkikh 2015, and others). Nearly all is of liquid drops, whose works were divided by 0.78, the median ratio of the liquids' measured tensions to the calculated surface energies. On 46 pairs, changes were 0.73 J/m² off, against 0.84 for predicting none, but changes of substrate alone were no better than predicting none, and Fe, Co and Ni on silica came out about 1 J/m² too low. So the least change is supported only for a change of metal. A single contact angle, fitted to all pairs, does better, at 0.60. Pairs that reacted in the laboratory were left out, though some are allowed here, such as Ti on MgO. The angle was not scored, and the height and the barrier are unchecked. Three pairs that were found later, on Y₂O₃ and BaTiO₃, were missed by 0.4 to 0.6 J/m², and leave those figures nearly as they are. Only 16 of the listed crystals were compared, so the rest are unchecked, as are films of Sb, Bi and compounds.", "properties": {"work of adhesion": {"bar": "missed, with an error in a change of 0.73 J/m² where at most 0.45 was allowed, and 73% of signs right where 80% were needed", "least_change_taken_as_resolved": "0.8 J/m²"}}, "failed": {"a work of adhesion's change between two substrates": "an error in a change of 0.68 J/m², against a bar of 0.45 and 0.60 for predicting no change"}}, "warnings": ["A barrier below about 1 eV may be no barrier at all, since r²SCAN's Fermi level stops near its own conduction edge, which lies up to 0.8 eV below HSE06's.", "There is no Hubbard U, and no spin unless the metal is a magnet, so electrons that pass to the oxide's cations are poorly described.", "The film is perfectly ordered, and none of its elements is let gather at a face. Its contact angle is only formal."], "caution": "Some of these results are doubtful; see the notes after them.", "work_of_adhesion_J_per_m2": 0.84, "work_to_part_J_per_m2": 0.84, "work_to_part_before_sides_relax_J_per_m2": 1.6, "work_to_part_by_PET_MAD_J_per_m2": 0.51, "given_back_as_sides_relax_J_per_m2": {"film": 0.27, "ceramic": 0.48}, "contact_angle_degrees": 125, "metal_surface_energy_J_per_m2": 2.0, "ceramic_surface_energy_mean_of_both_faces_J_per_m2": 1.28, "first_layer_above_highest_ceramic_atom_angstrom": 2.54, "first_layer_to_nearest_ceramic_atom": {"Al–Ba": {"least_angstrom": 3.45, "mean_angstrom": 3.63, "film_atoms": 4, "film_atoms_near_the_least": 4, "near_means_within_angstrom": 0.35}, "Al–O": {"least_angstrom": 1.78, "mean_angstrom": 3.29, "film_atoms": 4, "film_atoms_near_the_least": 1, "near_means_within_angstrom": 0.35}, "Al–Ti": {"least_angstrom": 4.77, "mean_angstrom": 5.46, "film_atoms": 4, "film_atoms_near_the_least": 1, "near_means_within_angstrom": 0.35}, "Ni–Ba": {"least_angstrom": 3.71, "mean_angstrom": 3.75, "film_atoms": 4, "film_atoms_near_the_least": 4, "near_means_within_angstrom": 0.35}, "Ni–O": {"least_angstrom": 3.64, "mean_angstrom": 3.66, "film_atoms": 4, "film_atoms_near_the_least": 4, "near_means_within_angstrom": 0.35}, "Ni–Ti": {"least_angstrom": 5.59, "mean_angstrom": 5.63, "film_atoms": 4, "film_atoms_near_the_least": 4, "near_means_within_angstrom": 0.35}}, "in_the_top_angstrom_of_a_cell_of_the_bare_face": "1 O and 1 Ba", "area_angstrom2": 47.6, "film_principal_strains": [0.0454, -0.0144], "angle_as_laid_between_film_shortest_in_plane_bond_and_face_shortest_repeat_degrees": 11.3, "k_mesh": [5, 3, 1], "electron_barrier_with_HSE06_edges_eV": 0.58, "ceramic_HSE06_gap_on_its_mesh_eV": 3.25, "barrier_range_over_the_middle_atoms_eV": 1.24, "barrier_definition": "The bulk's HSE06 conduction edge, lined up on the electrostatic potential at the slab's middle atoms, less the slab's r²SCAN+rVV10 Fermi level. The range is the span of those atoms' line-ups. That span is between single sites of a thin, relaxed slab, and isn't the mean's error. In 173 test designs the innermost atoms alone moved the mean by at most about 0.25 eV.", "bulk_HSE06_and_r2SCAN_edges_seconds_on_16_CPUs": 14, "crystals": ["NiAl is indexed in Pm-3m, with a = 2.857 Å, as DFT relaxed it. It started from the Crystallography Open Database's entry 9008802, which PET-MAD relaxed first."], "structure_relaxed_by_PET_MAD": {"cell_angstrom": [[3.982, 3.982, 0.0], [-7.965, 3.982, 0.0], [0.0, 0.0, 30.544]], "elements": ["Ba", "Ba", "Ba", "O", "O", "O", "Ti", "Ti", "Ti", "O", "O", "O", "O", "O", "O", "Ba", "Ba", "Ba", "O", "O", "O", "Ti", "Ti", "Ti", "O", "O", "O", "O", "O", "O", "Ba", "Ba", "Ba", "O", "O", "O", "Ti", "Ti", "Ti", "O", "O", "O", "O", "O", "O", "Al", "Al", "Al", "Al", "Ni", "Ni", "Ni", "Ni", "Al", "Al", "Al", "Al", "Ni", "Ni", "Ni", "Ni", "Al", "Al", "Al", "Al", "Ni", "Ni", "Ni", "Ni", "Al", "Al", "Al", "Al", "Ni", "Ni", "Ni", "Ni"], "positions_angstrom": [[-3.975, 3.992, 15.59], [-3.962, 7.918, 15.619], [-0.048, 4.005, 15.62], [-1.956, 1.974, 15.44], [-1.953, 6.013, 16.32], [1.972, 2.03, 15.44], [-2.003, 1.939, 13.652], [-2.002, 5.964, 13.377], [-6.028, 5.963, 13.651], [-4.018, 2.016, 13.636], [-3.899, 5.99, 13.645], [0.014, 1.99, 13.525], [-1.977, 4.066, 13.645], [-5.951, 3.95, 13.638], [1.989, 3.998, 13.524], [-3.984, 3.981, 11.509], [-0.042, 0.032, 11.51], [0.032, 3.94, 11.51], [-2.013, 2.021, 11.469], [-1.99, 5.977, 11.546], [2.02, 1.97, 11.47], [-1.991, 1.991, 9.522], [-1.991, 5.974, 9.522], [1.991, 1.991, 9.522], [-3.982, 1.991, 9.522], [-3.982, 5.974, 9.522], [-0.0, 1.991, 9.522], [-1.991, 3.982, 9.522], [-5.974, 3.982, 9.522], [1.991, 3.982, 9.522], [-3.973, 3.991, 7.445], [-7.955, 3.991, 7.445], [0.009, 3.991, 7.445], [-2.004, 1.978, 7.501], [-2.004, 5.961, 7.501], [-5.986, 5.961, 7.501], [-1.915, 2.065, 5.63], [-1.915, 6.048, 5.63], [-5.898, 6.048, 5.63], [-0.102, 5.91, 5.5], [-4.084, 5.91, 5.5], [-0.102, 1.928, 5.5], [-2.054, 3.88, 5.5], [-6.037, 3.88, 5.5], [1.928, 3.88, 5.5], [-4.901, 9.08, 18.982], [-7.876, 12.029, 19.042], [-2.86, 11.021, 18.981], [-9.89, 10.021, 18.093], [-4.346, 6.575, 19.022], [-7.419, 9.528, 19.014], [-2.412, 8.505, 19.014], [-5.367, 11.578, 19.021], [-3.386, 7.553, 20.987], [-6.384, 10.545, 20.979], [-1.396, 9.539, 20.979], [-8.37, 8.554, 20.986], [-5.877, 8.052, 21.051], [-8.884, 11.021, 21.027], [-3.888, 10.047, 21.05], [-6.857, 13.047, 21.02], [-4.882, 9.046, 23.024], [-7.869, 12.033, 23.024], [-2.891, 11.037, 23.024], [-9.86, 10.042, 23.024], [-4.384, 6.557, 23.024], [-7.371, 9.544, 23.024], [-2.393, 8.548, 23.024], [-5.38, 11.535, 23.024], [-3.388, 7.553, 25.044], [-6.375, 10.54, 25.044], [-1.397, 9.544, 25.044], [-8.366, 8.548, 25.044], [-5.877, 8.051, 25.044], [-8.864, 11.037, 25.044], [-3.886, 10.042, 25.044], [-6.873, 13.029, 25.044]]}, "structure_relaxed_by_DFT": {"cell_angstrom": [[3.982, 3.982, 0.0], [-7.965, 3.982, 0.0], [0.0, 0.0, 30.544]], "elements": ["Ba", "Ba", "Ba", "O", "O", "O", "Ti", "Ti", "Ti", "O", "O", "O", "O", "O", "O", "Ba", "Ba", "Ba", "O", "O", "O", "Ti", "Ti", "Ti", "O", "O", "O", "O", "O", "O", "Ba", "Ba", "Ba", "O", "O", "O", "Ti", "Ti", "Ti", "O", "O", "O", "O", "O", "O", "Al", "Al", "Al", "Al", "Ni", "Ni", "Ni", "Ni", "Al", "Al", "Al", "Al", "Ni", "Ni", "Ni", "Ni", "Al", "Al", "Al", "Al", "Ni", "Ni", "Ni", "Ni", "Al", "Al", "Al", "Al", "Ni", "Ni", "Ni", "Ni"], "positions_angstrom": [[-3.971, 3.992, 15.56], [-3.951, 7.929, 15.602], [-0.035, 4.013, 15.602], [-1.954, 1.977, 15.425], [-1.945, 6.017, 16.354], [1.978, 2.028, 15.425], [-1.988, 1.951, 13.632], [-1.993, 5.971, 13.364], [-6.013, 5.976, 13.632], [-4.017, 2.014, 13.622], [-3.9, 5.991, 13.63], [0.015, 1.996, 13.512], [-1.974, 4.064, 13.629], [-5.95, 3.948, 13.623], [1.996, 3.997, 13.512], [-3.98, 3.984, 11.502], [-0.038, 0.034, 11.503], [0.035, 3.944, 11.503], [-2.013, 2.023, 11.465], [-1.988, 5.977, 11.538], [2.023, 1.969, 11.465], [-1.991, 1.991, 9.522], [-1.991, 5.974, 9.522], [1.991, 1.991, 9.522], [-3.982, 1.991, 9.522], [-3.982, 5.974, 9.522], [0.0, 1.991, 9.522], [-1.991, 3.982, 9.522], [-5.974, 3.982, 9.522], [1.991, 3.982, 9.522], [-3.973, 3.991, 7.445], [-7.955, 3.991, 7.445], [0.009, 3.991, 7.445], [-2.004, 1.978, 7.501], [-2.004, 5.961, 7.501], [-5.986, 5.961, 7.501], [-1.915, 2.065, 5.63], [-1.915, 6.048, 5.63], [-5.898, 6.048, 5.63], [-0.102, 5.91, 5.5], [-4.084, 5.91, 5.5], [-0.102, 1.928, 5.5], [-2.054, 3.88, 5.5], [-6.037, 3.88, 5.5], [1.928, 3.88, 5.5], [-4.912, 9.064, 18.954], [-7.883, 12.023, 19.008], [-2.876, 11.011, 18.953], [-9.89, 10.018, 18.134], [-4.353, 6.566, 19.026], [-7.427, 9.525, 19.018], [-2.415, 8.497, 19.019], [-5.376, 11.57, 19.025], [-3.399, 7.553, 20.963], [-6.392, 10.541, 20.952], [-1.398, 9.531, 20.952], [-8.37, 8.541, 20.963], [-5.885, 8.046, 21.006], [-8.897, 11.008, 20.981], [-3.894, 10.038, 21.006], [-6.855, 13.05, 20.973], [-4.888, 9.042, 22.982], [-7.875, 12.028, 22.982], [-2.897, 11.033, 22.982], [-9.866, 10.037, 22.982], [-4.39, 6.552, 22.982], [-7.377, 9.539, 22.982], [-2.399, 8.544, 22.982], [-5.386, 11.53, 22.982], [-3.394, 7.548, 25.002], [-6.381, 10.535, 25.002], [-1.403, 9.539, 25.002], [-8.372, 8.544, 25.002], [-5.883, 8.046, 25.002], [-8.87, 11.033, 25.002], [-3.892, 10.037, 25.002], [-6.879, 13.024, 25.002]]}, "notes_on_the_results": {"warnings": ["This interface has reacted: the film has pulled 1 O out of place, breaking each one's shortest bond to the ceramic. So these works are not those of an intact interface.", "The ceramic's top, from which the height is taken, is at its highest O, and 0.93 Å above the bare face's. Of the atoms in its outer 1 Å, 1 of 3 O has risen by 0.93 Å and 3 of 3 Ba have risen by 0.16 to 0.21 Å. The rest have kept their heights within 0.1 Å."]}, "run_times": ["search of a film's placings with PET-MAD (77 atoms): 59 s on 16 vCPUs (AMD EPYC).", "r²SCAN+rVV10 relaxation of a slab, 5 runs (32 to 77 atoms): 44 to 460 s each on 16 vCPUs (AMD EPYC, Intel Xeon).", "r²SCAN+rVV10 levels of a slab (77 atoms): 45 s on 16 vCPUs (AMD EPYC)."]}